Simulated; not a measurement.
{"property": "capture of carriers at a defect's level", "host": "α-quartz SiO₂", "formula": "SiO2", "space_group": "P3_221", "defect": "C on a site of Si next to C on a site of Si", "symbol": "C_Si–C_Si", "level": "(+1/0)", "method": "Every value is calculated by DFT, and not measured, in our plane-wave PAW DFT code. Each is under its method's name: the screened hybrid HSE06; DD-r²SCAN, which is r²SCAN with a share of 1/ε∞ = 0.417 of unscreened exact exchange; the middle-range hybrid HISS; or plain r²SCAN, whose gap is too narrow. The cell has 144 sites, on r²SCAN's lattice, with one mean-value k-point and smooth cutoffs centred on 510 eV (HSE06 and HISS) and 540 eV (DD-r²SCAN and r²SCAN). Each charge's start came from a search of many sites, shapes and spins in r²SCAN and HSE06, on an earlier build. HSE06 relaxed those starts. To find two states that a downhill path joins, one charge's structure is then given the other charge and relaxed. Each method relaxed both states at those spins, and followed each along the line through the minima, with closed shells kept unpolarised. Lower electronic states were searched for at both minima's structures, and not at the other points. The points take a looser SCF tolerance than the default, which moved a test's energy by under 0.2 meV. Where the carrier leaves its orbital on the defect, the difference of the two curves is extended as a straight line. Levels have Kumagai and Oba's correction (Phys. Rev. B 89, 195205), and count from that method's own band edges. The ions beyond the cell are added, as a second vibration that a point charge displaces, to the relaxation energies, Huang–Rhys factors, light, barriers and cross-sections. Cross-sections follow Alkauskas, Yan and Van de Walle (Phys. Rev. B 90, 075202), on each method's anharmonic curves. All take HSE06's electron–phonon coupling with the bands within 26 meV of the edge, uncorrected for the cell's charge, and a point charge's Sommerfeld factor at HSE06's harmonic mean mass. That analysis is by our own code. There is no spin–orbit coupling, dispersion term, vibrational entropy or narrowing of the gap by vibrations.", "lab_check": {"result": "This kind missed most of the marks that were set before it was compared with measurements. Only its levels passed. The figures are HSE06's, mostly for Si, Ge and GaN, and no gate oxide or silicon nitride was checked.", "levels": "Passed in HSE06 and DD-r²SCAN, and missed in the other two. 55 of 57 were found, and missed by 0.13 eV on average (10% of the gap), and by up to 0.67. DD-r²SCAN's missed by 0.13, HISS's by 0.18 and r²SCAN's by 0.28. Differences within a host missed by 0.14 eV, which is 90% of their mean size, though those over 0.2 eV had the right sign in 93% of pairs. The only three in oxides (Ga₂O₃ and ZnO) were all about 0.4 eV too shallow (34 to 71% of their depth). HSE06's gaps of GaN and AlN are 8% too narrow, and the other hybrids' 5 to 16% too wide. Oxides' gaps may be further off.", "relaxation_energies": "Missed. 20 were too large by 0.17 eV on average (53% of the measured mean), as an offset and not a factor, and the other hybrids' were larger still. In GaN about 0.07 eV of that comes from how the measured ones are defined. Changes within a host were good to 28%, and those over 0.1 eV had the right sign in 96% of pairs. Ten phonon energies were 37% too low, largely as they leave out the ions beyond the cell.", "light": "Missed. All 16 energies were too low, by 0.45 eV on average (17%; DD-r²SCAN's missed by 12% and HISS's by 11%) and by up to 1.3 in ZnO, though changes over 0.2 eV within a host all had the right sign. Ten widths in GaN were within 11% on average, but their order was unreliable.", "cross_sections": "Missed badly. 30 of 44 got a value. The 16 that release under three times their relaxation energy were off by a median factor of 10, and by up to 10⁵. The other 14 were off by a median factor of about 6,000, and by up to 10¹⁰ or more, nearly all too low, as were all 7 at attractive centres.", "barriers": "Missed. The cross-sections' own had a value for only 11, which missed by 0.02 eV on average, or as much as their size. Of the 16 classical barriers on the curves, 8 were under 0.1 eV, and the rest were 0.12 to 2.3 eV. So a high barrier or a small cross-section here doesn't show that the real capture is slow."}, "known_error": "A random sample, of 69 levels of 25 defects, was repeated in HSE06 in a cell about twice as large, at one k-point. In gaps over 2 eV the levels moved by 0.3% of the gap on average, the relaxation energies by 1.5% of their mean and the barriers by 5% of theirs. In narrower gaps those were 1.3%, 7% and 27%, the last mostly in a few cases. Cross-sections typically moved under twofold, but at worst by over 10⁵ (in Ge). By the later, fuller set of those repeats, about one in nine distances between the minima, and one in seven Huang–Rhys factors, moved by 10% or more. Searching 26 crossings in all coordinates changed their barriers by about 20% of their mean, and lowered 5 by over 0.1 eV. In a small cell, VASP's HSE06 repeated 172 sums of the two relaxation energies to 0.3% of their mean in the wider gaps, and to 0.5% in the narrower. In one more it ended in another electronic state, and was 55% higher. A barrier that rests on an extended curve is rough. Searching 61 defects again, with three times the random moves, found a lower state at 7 of their 183 stable charges (4%).", "definitions": "Q is the mass-weighted distance along the straight line from the higher charge's minimum (x = 0) to the lower's (x = 1). A charge's relaxation energy is its energy at the other's structure above its own minimum. Its phonon energy is from the cell's curvature along Q about that minimum, and its Huang–Rhys factor counts the phonons in its relaxation. A barrier on the curves is the least classical energy at which the two states meet, with the carrier at its band's edge. Tunnelling or a crossing off the line can make a real activation energy far lower, and a repulsive centre's field adds to it. Marcus's is (released − λ)²/4λ, for the mean relaxation energy λ, where the two are within twofold. A capture is inverted if it releases more than the final charge's relaxation energy. Light's energies are vertical ones, between the level and that band's edge. They're given where they lie in the gap and both charges keep the carrier on the defect, and don't show that it glows. A width is at half height, for a Gaussian. It takes one vibration along the line for all those in the cell, and so is narrower than they would give wherever soft and stiff ones both take part. A cross-section is for direct capture by many phonons alone, into one final structure, and is the coefficient over √(3kT/m), with the density-of-states mass. It leaves out capture through excited or hydrogen-like states, other vibrations, Auger capture and light, so a real one can be far larger. The carrier is taken to be in its band, though many oxides trap holes by themselves. A host's atom between the sites, with an empty site beside it, has sometimes just swung aside by about 1 Å, with its bonds whole. A small v is a vacancy.", "notes_with_values_in_HSE06_unless_they_name_another_method": ["Some of these results are doubtful; see the notes after them."], "band_gap_eV": {"HSE06": 7.82, "DD-r²SCAN": 10.58, "HISS": 8.97, "r²SCAN": 6.61}, "level_above_valence_band_eV": {"HSE06": 2.81, "DD-r²SCAN": 4.78, "HISS": 3.58, "r²SCAN": 1.89}, "distance_between_the_minima_u½Å": {"HSE06": 2.27, "DD-r²SCAN": 2.26, "HISS": 2.32, "r²SCAN": 2.31}, "longest_move_of_an_atom_Å": {"HSE06": 0.25, "DD-r²SCAN": 0.24, "HISS": 0.25, "r²SCAN": 0.24}, "part_of_each_relaxation_energy_from_ions_beyond_the_cell_eV": 0.33, "states": [{"charge": 1, "net_spin_μB": 1, "structure_in_HSE06": "One C lies 0.62 Å from a 4-fold site of Si, with 3 O at 1.27 to 1.28 Å. One C lies 0.76 Å from a 4-fold site of Si, with 3 O at 1.20 to 1.33 Å. Those two atoms are 3.81 Å apart.", "relaxation_energy_eV": {"HSE06": 1.32, "DD-r²SCAN": 1.4, "HISS": 1.4, "r²SCAN": 1.2}, "phonon_energy_meV": {"HSE06": 38, "DD-r²SCAN": 40, "HISS": 39, "r²SCAN": 36}, "Huang_Rhys_factor": {"HSE06": 28.0, "DD-r²SCAN": 29.0, "HISS": 30.0, "r²SCAN": 27.0}}, {"charge": 0, "net_spin_μB": 0, "structure_in_HSE06": "One C lies 0.58 Å from a 4-fold site of Si, with 3 O at 1.27 to 1.28 Å. One C lies 0.71 Å from a 4-fold site of Si, with 3 O at 1.20 to 1.34 Å. Those two atoms are 3.75 Å apart.", "relaxation_energy_eV": {"HSE06": 1.38, "DD-r²SCAN": 1.44, "HISS": 1.43, "r²SCAN": 1.32}, "phonon_energy_meV": {"HSE06": 43, "DD-r²SCAN": 45, "HISS": 44, "r²SCAN": 41}, "Huang_Rhys_factor": {"HSE06": 27.0, "DD-r²SCAN": 27.0, "HISS": 28.0, "r²SCAN": 27.0}}], "electron_capture": {"reaction": "C_Si–C_Si(+1) + e⁻ → C_Si–C_Si(0)", "centre": "attractive", "energy_released_eV": {"HSE06": 5.01, "DD-r²SCAN": 5.8, "HISS": 5.39, "r²SCAN": 4.72}, "barrier_on_the_curves_eV": {"HSE06": "over 2.5", "DD-r²SCAN": "over 2.5", "HISS": "over 2.5"}, "Marcus's_barrier_eV": {"HSE06": 2.49, "DD-r²SCAN": "over 2.5", "HISS": "over 2.5", "r²SCAN": 2.37}, "emitted_light_eV": {"HSE06": 3.63, "DD-r²SCAN": 4.36, "HISS": 3.96, "r²SCAN": 3.4}, "its_width_at_0_K_eV": {"HSE06": 0.68, "DD-r²SCAN": 0.69, "HISS": 0.68, "r²SCAN": 0.66}, "absorbed_light_that_frees_the_carrier_eV": {"HSE06": 6.33, "DD-r²SCAN": 7.2, "HISS": 6.79, "r²SCAN": 5.92}, "doubts_on_the_cross_section": "In HSE06 the capture releases over three times its relaxation energy, where one vibration gives far too little, and other routes usually take over. An attractive centre often captures much faster through its hydrogen-like states.", "direct_multiphonon_cross_section_at_300_K_cm²": {"HSE06": "under 1e-24", "DD-r²SCAN": "under 1e-24", "HISS": "under 1e-24", "r²SCAN": "under 1e-24"}, "in_HSE06": {"coupling_eV_per_u½Å": 0.0088, "coupling_taken_at": "C_Si–C_Si(0)", "Sommerfeld_factor_at_300_K": 25.0}}, "hole_capture": {"reaction": "C_Si–C_Si(0) + h⁺ → C_Si–C_Si(+1)", "centre": "neutral", "energy_released_eV": {"HSE06": 2.81, "DD-r²SCAN": 4.78, "HISS": 3.58, "r²SCAN": 1.89}, "barrier_rests_on_an_extended_curve_in": "DD-r²SCAN and r²SCAN", "Marcus's_barrier_eV": {"HSE06": 0.4, "DD-r²SCAN": 1.99, "HISS": 0.83, "r²SCAN": 0.08}, "emitted_light_eV": {"HSE06": 1.49, "DD-r²SCAN": 3.38, "HISS": 2.19, "r²SCAN": 0.68}, "its_width_at_0_K_eV": {"HSE06": 0.67, "DD-r²SCAN": 0.69, "HISS": 0.69}, "absorbed_light_that_frees_the_carrier_eV": {"HSE06": 4.19, "DD-r²SCAN": 6.22, "HISS": 5.02, "r²SCAN": 3.21}, "direct_multiphonon_cross_section_at_300_K_cm²": {"HSE06": 4.5e-19, "DD-r²SCAN": "under 1e-24", "HISS": 3.5e-22, "r²SCAN": 2.4e-16}, "in_HSE06": {"coupling_eV_per_u½Å": 0.01, "coupling_taken_at": "C_Si–C_Si(+1)", "Sommerfeld_factor_at_300_K": 1.0, "coefficient_at_300_K_cm³_per_s": 2.6e-12, "cross_section_cm²": {"150 K": 2.7e-19, "450 K": 1e-18}, "its_activation_energy_near_300_K_eV": 0.04}}, "agreement_between_methods": {"the_level_lies": {"in the gap's lower half": "HSE06, DD-r²SCAN, HISS and r²SCAN"}, "the_lower_barrier_on_the_curves_is": {"the hole's": "HSE06, DD-r²SCAN, HISS and r²SCAN"}, "the_electron's_capture_is": {"inverted": "HSE06, DD-r²SCAN, HISS and r²SCAN"}, "the_hole's_capture_is": {"inverted": "HSE06, DD-r²SCAN, HISS and r²SCAN"}, "range_of_λ_among_the_hybrids_as_percent_of_its_mean": 5}, "atoms_in_HSE06": {"orbital_that_takes_the_carrier": "By Löwdin's projections at x = 0.5 and one k-point, which can make like atoms differ, it has 86% on O7 (mostly p), and 1% on the half of the atoms that is furthest from the defect.", "bonds_and_near_distances_that_change_most_Å_from_+1_to_0": ["Si1–O7 1.654 → 1.536", "Si1–O10 1.605 → 1.668", "Si1–O8 1.609 → 1.668", "Si1–O11 1.602 → 1.656", "O11–Si3 1.612 → 1.582", "O8–Si2 1.614 → 1.587"], "columns": "atom | place at x = 0, in Å from the defect's middle | move to x = 1, in Å | moments at x = 0 and 1, in μB | Bader charges likewise", "nearest_atoms": ["C1 | 1.23 0.28 -1.43 | -0.04 -0.02 0.02 | 0.00 0.00 | 2.51 2.51", "C2 | -1.23 -0.28 1.43 | -0.03 0.02 -0.04 | 0.00 0.00 | 2.41 2.42", "O1 | -0.24 -0.31 0.76 | 0.03 -0.01 0.05 | 0.00 0.00 | -1.26 -1.27", "O2 | 2.12 0.34 -0.54 | -0.02 0.00 0.00 | 0.00 0.00 | -1.42 -1.43", "O3 | 0.55 1.33 -1.65 | -0.06 -0.03 0.02 | 0.00 0.00 | -1.40 -1.39", "O4 | 1.01 -0.77 -2.13 | -0.02 -0.02 0.01 | 0.00 0.00 | -1.40 -1.40", "O5 | -2.06 -1.31 1.51 | 0.00 0.00 -0.01 | 0.00 0.00 | -1.44 -1.45", "O6 | -1.61 0.77 2.16 | -0.04 0.02 -0.03 | 0.00 0.00 | -1.42 -1.42", "O7 | -2.67 0.60 -0.58 | 0.14 -0.04 0.03 | 0.88 0.00 | -0.85 -1.59", "Si1 | -4.20 0.20 -1.06 | 0.23 0.05 0.06 | 0.05 0.00 | 3.33 3.30", "O8 | -5.11 -0.31 0.17 | 0.07 0.02 0.00 | 0.00 0.00 | -1.67 -1.68", "O9 | -2.74 3.82 0.09 | 0.02 0.08 0.04 | 0.00 0.00 | -1.67 -1.67", "O10 | -4.02 -0.97 -2.14 | -0.07 0.03 -0.02 | 0.03 0.00 | -1.66 -1.68", "O11 | -4.82 1.53 -1.69 | 0.06 0.00 0.02 | 0.01 0.00 | -1.67 -1.68", "Si2 | -6.56 -0.10 0.85 | 0.08 0.01 -0.04 | 0.00 0.00 | 3.35 3.35", "Si3 | -5.66 2.19 -2.90 | 0.05 -0.04 0.04 | 0.00 0.00 | 3.35 3.35"]}, "curves_in_HSE06": {"columns": "x | Q in u½Å | the cell's energy in eV above its own minimum, of C_Si–C_Si(+1) | of C_Si–C_Si(0). Brackets mark a point that the curve leaves out, as one charge's electrons are changing their state there or before it, and a dash one that wasn't obtained.", "points": ["-1.79 | -4.07 | 2.593 | 6.728", "-1.29 | -2.94 | 1.390 | 4.792", "-0.83 | -1.89 | 0.587 | 3.196", "-0.39 | -0.88 | 0.132 | 1.923", "0.00 | 0.00 | 0.000 | 1.043", "0.25 | 0.57 | 0.058 | 0.603", "0.50 | 1.14 | 0.238 | 0.275", "0.75 | 1.71 | 0.546 | 0.070", "1.00 | 2.27 | 0.988 | 0.000", "1.35 | 3.08 | 1.847 | 0.150", "1.71 | 3.88 | 2.929 | 0.611", "2.06 | 4.68 | (4.136) | 1.410", "2.42 | 5.51 | – | 2.609"]}, "host_crystal": {"primitive_cell_Å": ["4.9192 0.0000 0.0000", "-2.4596 4.2602 0.0000", "0.0000 0.0000 5.4160"], "supercell_matrix": [[-2, 1, 0], [-2, -3, 0], [2, 1, 2]], "nearest_image_Å": 13, "means_over_directions_in_r²SCAN": {"optical_permittivity": 2.4, "static_permittivity": 4.5, "mean_longitudinal_optical_phonon_meV": 124}, "masses_of_one_band_and_valley_in_HSE06": {"electron": {"density_of_states": 0.49, "harmonic_mean": 0.49}, "hole": {"density_of_states": 4.2, "harmonic_mean": 3.0}}}, "notes_on_the_results": {"notes_with_values_in_HSE06_unless_they_name_another_method": ["This C_Si–C_Si(0) lies 0.29 eV above the lowest that was found at that charge, and so is metastable. The level between the two charges' lowest states is at 2.52 eV from the valence band's edge.", "In the search for starts this pair at 0 lay above its separated parts at every Fermi level, so there it isn't bound, and would last only while they can't move.", "A level that involves a strongly relaxed state can depend on the cell. "]}, "run_times": ["HSE06 relaxation and search for lower electronic states in our DFT code, 4 runs (144 atoms): 18 to 39 s each on one H100.", "HSE06 in our DFT code: both charges' relaxations, the points of both curves, and the searches for lower electronic states (144 atoms): 163 s on one H100.", "HSE06 relaxation of the perfect supercell, and band edges in the primitive cell, in our DFT code (144 atoms): 15 s on one H200.", "HSE06 electron–phonon couplings with the band edges in our DFT code (144 atoms): 136 s on one H100.", "DD-r²SCAN in our DFT code: both charges' relaxations, the points of both curves, and the searches for lower electronic states (144 atoms): 227 s on one H100.", "DD-r²SCAN relaxation of the perfect supercell, and band edges in the primitive cell, in our DFT code (144 atoms): 14 s on one H200.", "HISS in our DFT code: both charges' relaxations, the points of both curves, and the searches for lower electronic states (144 atoms): 255 s on one H100.", "HISS relaxation of the perfect supercell, and band edges in the primitive cell, in our DFT code (144 atoms): 24 s on one H200.", "r²SCAN in our DFT code: both charges' relaxations, the points of both curves, and the searches for lower electronic states (144 atoms): 850 s on 32 vCPUs (AMD EPYC 9755).", "r²SCAN relaxation of the perfect supercell, and band edges in the primitive cell, in our DFT code (144 atoms): 10 s on 32 vCPUs (AMD EPYC)."]}